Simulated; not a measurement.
{"formula": "Y3HfNi8", "space_group": "R3m", "property": "relaxed structure and formation energy", "method": {"name": "r²SCAN", "program": "dft", "known_error": "On alloys and other crystals with few anions or none in our tests, it missed measured formation enthalpies by 0.05 eV per atom and volumes by 1.5% on average. Its competing phases and elements may have used any of our builds. Put on one zero, their energies agreed within 0.13 meV per atom in nine of ten, but about one magnetic run in fifty ended in another state."}, "notes": ["A learned potential took the relaxation's first steps, and DFT finished it. No distortion of lower symmetry was looked for, except any that an order of spins or orbitals brings, so the crystal may be unstable against one.", "The values with spin–orbit coupling rest on a further run, with no atom moved. All the others leave it out.", "The hull is built from a list of measured and predicted phases of these elements, in the same method. Most of those were relaxed by a learned potential and then loosely by DFT, which in a few left the potential's cell as it was.", "In our tests the cohesive energies of 22 transition metals missed by 0.4 eV per atom on average, and a compound carries its elements' errors in proportion.", "The states at the Fermi level are averaged over about 0.1 eV.", "A label such as Y1 counts that element's sites, in the structure's order.", "The formation energy is relative to hcp Y (ferromagnetic in r²SCAN, unlike the real metal; the moments lower that metal by about 40 meV per Y atom), hcp Hf and ferromagnetic fcc Ni.", "Our list of phases has no other structure of this formula, so none was compared."], "values": {"formation_energy_eV_per_atom": -0.362, "energy_above_hull_meV_per_atom": 52, "cohesive_energy_eV_per_atom": 5.02, "band_gap_eV": 0.0, "states_at_fermi_level_per_eV_per_atom": 0.57, "unenhanced_sommerfeld_coefficient_mJ_per_K2_per_mol_of_atoms": 1.35, "density_g_per_cm3": 8.65, "volume_Å3_per_atom": 14.63, "magnetic_order": "none", "formation_energy_with_spin_orbit_eV_per_atom": -0.363, "band_gap_with_spin_orbit_eV": 0.0, "states_at_fermi_level_with_spin_orbit_per_eV_per_atom": 0.57, "dimensions_of_bonding": 3, "is_polar": true, "nearest_neighbours_Å": {"Ni–Ni": 2.45, "Y–Ni": 2.86, "Hf–Ni": 2.88}, "neighbours": {"Y1": "12 Ni (3 at 2.86, 6 at 2.90 and 3 at 2.92 Å), 3 Hf at 3.06 Å and 1 Y at 3.07 Å", "Y2": "12 Ni (3 at 2.92, 6 at 2.96 and 3 at 2.97 Å) and 4 Y (3 at 3.05 and 1 at 3.07 Å)", "Y3": "12 Ni (3 at 2.93, 6 at 2.95 and 3 at 3.00 Å), 1 Hf at 3.03 Å and 3 Y at 3.05 Å", "Hf": "12 Ni (3 at 2.88, 6 at 2.89 and 3 at 2.93 Å) and 4 Y (1 at 3.03 and 3 at 3.06 Å)", "Ni1": "6 Ni (3 at 2.45 and 3 at 2.46 Å), 3 Y at 2.92 Å and 3 Hf at 2.93 Å [icosahedron]", "Ni2": "6 Ni (3 at 2.53 and 3 at 2.54 Å) and 6 Y (3 at 2.92 and 3 at 2.93 Å) [icosahedron]", "Ni3": "6 Ni at 2.45 to 2.54 Å, 4 Y (1 at 2.86, 2 at 2.95 and 1 at 2.97 Å) and 2 Hf at 2.89 Å [icosahedron]", "Ni4": "6 Ni (3 at 2.46, 2 at 2.52 and 1 at 2.53 Å), 1 Hf at 2.88 Å and 5 Y (2 at 2.90, 2 at 2.96 and 1 at 3.00 Å) [icosahedron]"}, "lowest_mixture_of_other_formulas": [{"formula": "Y15Ni32", "space_group": "F-43m", "share_of_atoms": 0.461, "formation_energy_eV_per_atom": -0.371, "structure_is_from": "the Materials Project"}, {"formula": "HfNi3", "space_group": "R-3m", "share_of_atoms": 0.333, "formation_energy_eV_per_atom": -0.498, "structure_is_from": "the Materials Project"}, {"formula": "YNi", "space_group": "Pnma", "share_of_atoms": 0.206, "formation_energy_eV_per_atom": -0.374, "structure_is_from": "the Materials Project"}], "energy_above_that_mixture_meV_per_atom": 52}, "structure": {"cell": {"a": 4.986, "c": 24.463}, "sites": [["Y", "3a", 0, 0, 0], ["Y", "3a", 0, 0, 0.1257], ["Y", "3a", 0, 0, 0.5007], ["Hf", "3a", 0, 0, 0.6247], ["Ni", "3a", 0, 0, 0.3126], ["Ni", "3a", 0, 0, 0.8125], ["Ni", "9b", 0.1656, 0.8344, 0.8985], ["Ni", "9b", 0.1688, 0.8312, 0.3937]], "relaxed_in": "r²SCAN", "before_relaxation": {"source": "a guess, made by putting other elements into a known structure and scaling its cell", "space_group": "R3m", "cell": {"a": 5.033, "c": 24.666}, "sites": [["Y", "3a", 0, 0, 0], ["Y", "3a", 0, 0, 0.1255], ["Y", "3a", 0, 0, 0.5004], ["Hf", "3a", 0, 0, 0.6247], ["Ni", "3a", 0, 0, 0.3122], ["Ni", "3a", 0, 0, 0.8125], ["Ni", "9b", 0.1652, 0.8348, 0.8979], ["Ni", "9b", 0.1687, 0.8313, 0.3939]]}}, "notes_on_the_results": {"notes": ["No lower state came from starting with parallel spins."]}, "run_times": {"relaxation_and_ground_state": ["The learned potential PET-OMat, first guess at the structure, which DFT may not use (12 atoms): 14 s on 4 vCPUs (AMD EPYC).", "r²SCAN single point, 5 runs (12 atoms): from 17 s (196 k-points, light settings) to 50 s (196 k-points, spin-polarised, light settings) on 4 vCPUs (Intel Xeon), summing to 2.6 min.", "r²SCAN relaxation (12 atoms, 256 k-points, 4 steps): 7 s on 16 vCPUs (AMD EPYC).", "r²SCAN single point with band energies (12 atoms, 256 k-points, bands at 150 k-points): 29 s on 16 vCPUs (Intel Xeon).", "r²SCAN single point with density of states (12 atoms, 108 k-points, 864-point k-mesh for the density of states): 13 s on 16 vCPUs (Intel Xeon).", "r²SCAN+SOC single point with density of states (12 atoms, 108 k-points, 864-point k-mesh for the density of states): 23 s on 16 vCPUs (AMD EPYC).", "Together these used 31 vCPU-minutes."]}}